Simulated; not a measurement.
{"formula": "Sr8AuIn2", "space_group": "C2/m", "property": "orbital make-up of the electronic states", "method": {"name": "r²SCAN, with Löwdin's projections of the states", "program": "our DFT code", "known_error": "In our tests on 61 crystals, our DFT code and VASP agreed within 0.05 eV on a centre and 1 point on a share nine times in ten, but another choice of orbitals often changes a share by 10 to 60% of itself, and typically moves a centre by 0.1 eV, or by 0.3 for an early metal's d and 0.7 for a metal's p."}, "notes": ["Our DFT code projects the states on free atoms' orbitals, made orthogonal by Löwdin's method, and our own script averages over energy, so counts and shares are approximate.", "A shell's centre is the mean energy of the middle 80% of its filled states, over all its element's atoms, and its marks are the means around their 10% and 90% points. Its count includes its share of the bonds, so a formally empty shell has one too.", "Energies are from the Fermi level, and states are counted down to −12 eV, or −17 for In 5s and In 5p. A shell may have gaps between its marks, so its centre is a mean and needn't be a level. Weight in a distant band can pull a mark far out, and the centre too.", "Densities of states are of both spins, and are converged to about 5%, except beside narrow peaks and in dips. Those at the Fermi level are averaged over about 0.1 eV, so beside a steep edge they take in its tail.", "The rest of the states lies in shells that aren't named, such as most elements' outer s, or in no orbital, as between the atoms. Most metals' empty p shells aren't projected on, so their neighbours' counts and shares take in part of that weight.", "The empty d shell of Sr is projected on for the shares, and not for the counts.", "The d shell of Sr is wide enough to take in part of the neighbours' states, so its weight at the Fermi level can be too high.", "These states are calculated without spin–orbit coupling, which would split Au 5d and In 5p."], "caution": "The crystal's structure or ground state is in some doubt; see the notes after the results.", "values": {"filled_shells": {"Au 5d": {"electrons_per_atom": 9.9, "centre_eV": -4.32, "lower_mark_eV": -4.4, "upper_mark_eV": -4.2}, "In 5s": {"electrons_per_atom": 1.7, "centre_eV": -5.0, "lower_mark_eV": -5.4, "upper_mark_eV": -2.9}, "In 5p": {"electrons_per_atom": 3.8, "centre_eV": -0.86, "lower_mark_eV": -1.9, "upper_mark_eV": -0.2}}, "states_at_the_fermi_level_per_eV_per_atom": 0.61, "mean_states_per_eV_per_atom_in_ranges_from_the_fermi_level": {"−1.5 to 0 eV": 0.7, "−0.3 to 0 eV": 1.02, "0 to 0.3 eV": 0.33, "0 to 1.5 eV": 0.82}, "shares_at_the_fermi_level_percent": {"Sr 4d": 61, "In 5p": 21, "the rest": 17}, "states_at_the_fermi_level_per_eV_per_atom_of_its_element": {"Sr 4d": 0.51, "Au 5d": 0.023, "In 5s": 0.013, "In 5p": 0.71}}, "structure": {"cell": {"a": 20.458, "b": 5.725, "c": 7.86, "beta": 107.88}, "sites": [["Sr", "4i", 0.0948, 0, 0.4316], ["Sr", "4i", 0.1578, 0, 0.9577], ["Sr", "4i", 0.2903, 0, 0.6948], ["Sr", "4i", 0.4722, 0, 0.2049], ["Au", "2a", 0, 0, 0], ["In", "4i", 0.318, 0, 0.2913]], "relaxed_in": "r²SCAN", "starting_structure": "a calculated one from the Alexandria database"}, "ground_state": {"method": "r²SCAN", "program": "our DFT code", "energy_above_hull_meV_per_atom": null, "magnetic_order": "antiferromagnetic"}, "notes_on_the_results": {"notes": ["Within 1.5 eV of the Fermi level the density of states, per eV and atom and averaged over about 0.1 eV, is highest (1.34) at +1.45 eV. Within 1.5 eV of the Fermi level it is lowest (0.26) at +0.20 eV.", "The remaining notes are on the crystal's structure and ground state.", "The spin density's absolute value adds up to 1.62 μB per formula unit, and the moments within atomic spheres, without their signs, to 0.21. Before it's relaxed, this state lies 3.7 meV per atom below the one without spin, and 3.7 on a finer k-mesh. Another pattern of the spins is too close in energy to rank, so the pattern is in doubt, and with it the bands near the Fermi level. DFT often gives a metal weak moments that the real one lacks, so this one's may not be real.", "A further run with spin–orbit coupling ended with markedly other moments than the ground state's, which may or may not be the coupling's doing.", "The energy above the hull has no value, since the competing phases weren't searched for spins that no one atom holds, which could lower them too. The crystal's state without spin lies at least 38 meV per atom above the hull, by our list of measured and predicted phases in the same method, and perhaps much more."]}, "run_times": {"this_property": ["Our DFT code, r²SCAN single point with density of states, 4 runs (11 atoms, 245 k-points, 1,296-point k-mesh for the density of states, spin-polarised): 11 to 31 min each on 16 vCPUs (Intel Xeon), summing to 75 min.", "Of these, the runs added for the analysis of the shells (methods run: r²SCAN) used 13 vCPU-hours.", "Of these, the runs added for the analysis of the Fermi level (methods run: r²SCAN) used 7.0 vCPU-hours.", "A calculation may also rest on runs that weren't added for it."]}}